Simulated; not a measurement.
{"formula": "La4SiO8", "space_group": "Pnma", "property": "doping limits", "method": {"name": "r²SCAN supercells of the charged native defects, at one k-point, corrected for their size, and set against HSE06's band edges", "program": "VASP 6.6.1, with our DFT code for the band edges and the permittivity, and pydefect 0.10.1 for the correction", "known_error": "Where two crystals' limits differed by 0.75 eV or more, the one with the lower value had reached the higher measured carrier density in 26 of 26 p-type pairs, mostly against three oxides, and 36 of 47 n-type ones, and in wide gaps the limits can be too hopeful by 0.7 eV or more."}, "notes": ["The limits are from vacancies of La, Si and O; the vacancy of a whole SiO₄ ion; interstitial La, Si and O; the antisites O on La, O on Si, La on O, Si on O and Si on La. Of the sites of O, only three were calculated. Net charges are in brackets, with any spin. With its electrons paired, each is taken at its usual charges, or, if it has none, at growing charges of both signs, up to one that is too great for it, and beyond 4 only as far as its ions' full charges lead. Unpaired electrons are tried where one of those states has a level for them. A listed state needn't be the defect's stable one anywhere in the gap, and at a high charge may include carriers that the host traps beside it. No molecular ion was calculated as an interstitial. The supercell has 104 atoms, and its images lie 9.6 Å apart. There, at one mean-value k-point, away from Γ, VASP relaxed 135 defect structures with PBEsol, and then, with r²SCAN, each defect's best at each charge that it held. A relaxation stops, often at its first step in the second functional, once it is predicted to gain under 4 meV more in the first or 8 meV in the second, and that gain is counted. One that runs out of steps may have up to 50 meV left. The size correction (after Kumagai and Oba) uses a static permittivity of 15.2 to 19.7 by axis.", "A limit is the Fermi level at which the first of these native defects costs nothing, and says nothing of whether a dopant dissolves or is shallow.", "The remaining notes are on the crystal's structure and ground state.", "The gap in r²SCAN is typically 20 to 30% too narrow, by our tests."], "values": {"host_band_gap_eV": 5.7, "p_type_limit_above_valence_band_eV": 1.31, "n_type_limit_below_conduction_band_eV": null, "growth_for_these_limits": "the best for each doping"}, "structure": {"cell": {"a": 18.127, "b": 7.642, "c": 5.795}, "sites": [["La", "4c", 0.0095, 0.25, 0.0124], ["La", "4c", 0.2185, 0.25, 0.0275], ["La", "8d", 0.1053, 0.0085, 0.514], ["Si", "4c", 0.3082, 0.25, 0.4927], ["O", "4c", 0.1166, 0.25, 0.2592], ["O", "4c", 0.1246, 0.25, 0.7688], ["O", "4c", 0.3386, 0.25, 0.7605], ["O", "4c", 0.3764, 0.25, 0.3014], ["O", "8d", 0.0043, 0.5148, 0.26], ["O", "8d", 0.2409, 0.5747, 0.9328]], "relaxed_in": "r²SCAN", "starting_structure": "a guess, made by putting other elements into another crystal's structure, and relaxing or resizing it with learned potentials"}, "ground_state": {"method": "r²SCAN", "program": "our DFT code", "energy_above_hull_meV_per_atom": 0, "magnetic_order": "none"}, "notes_on_the_results": {"notes": ["Aligned by the mean electrostatic potential, HSE06's valence-band top lies 0.66 eV below r²SCAN's, and its conduction-band bottom 0.48 eV above r²SCAN's, whose gap is 4.56 eV with the supercell's settings. The chemical potentials are bounded by the crystal's competing phases, calculated in our DFT code with r²SCAN at 0 K, and by O₂ at 1000 K and 1 bar, with free energies from CODATA and the NIST-JANAF tables. Any lower form of its own formula is ignored.", "p-type limit: 1.31 eV, counted from the valence-band top into the gap. With the Fermi level there, the O vacancy (2+) costs nothing. This is in the growth that favours p-type doping most, with chemical potentials, counted from the elements at 0 K, of −7.56 eV for La, −8.23 eV for Si and −1.10 eV for O, in equilibrium with O₂ gas at 1000 K and 1 bar and solid La₂O₃ from the Materials Project.", "In that growth, with the Fermi level at the valence-band top, the formation energies, in the order in which the donors would pin it, are −2.62 eV for the O vacancy (2+), −3.65 eV for Si on O (6+), −2.31 eV for the SiO₄ vacancy (4+), −2.21 eV for La on O (5+), −1.38 eV for interstitial Si (4+), −0.37 eV for Si on O (5+, spin 1/2), −0.01 eV for the SiO₄ vacancy (3+, spin 1/2), 0.02 eV for interstitial La (4+, spin 1/2), 0.31 eV for interstitial La (3+), 1.29 eV for La on O (4+, spin 1/2), 2.18 eV for Si on O (4+), 2.50 eV for interstitial Si (3+, spin 1/2), 1.18 eV for the O vacancy (+, spin 1/2), 1.31 eV for Si on La (+), 5.11 eV for La on O (3+, spin 1), 5.12 eV for Si on O (3+, spin 1/2), 4.21 eV for interstitial La (2+, spin 1/2), 8.39 eV for Si on O (2+), 9.08 eV for La on O (2+, spin 1/2), 6.45 eV for O on La (+), 11.90 eV for Si on O (+, spin 1/2) and 13.53 eV for La on O (+). Around the O vacancy (2+), its 4 nearest La (at first 2.36 to 2.48 Å away) move by 0.2 to 0.4 Å outwards, and its 2 nearest O (at first 2.80 to 2.87 Å away) move about 0.3 Å inwards.", "n-type limit: not settled, since the atoms didn't settle around one form of O on La (5−), which might pin first. The structures that did settle put it at 0.81 eV or more, counted from the conduction-band bottom into the gap. With the Fermi level at that value, the Si vacancy (4−) costs nothing. This is with chemical potentials, counted from the elements at 0 K, of −1.61 eV for La, −0.26 eV for Si and −5.07 eV for O, in equilibrium with solid La₂SiO₅ from the Materials Project and solid La₆Si₁₁ (structure by analogy). The limit depends on how stable solid La₆Si₁₁ really is, for which only a predicted structure was used.", "In that growth, with the Fermi level at the conduction-band bottom, the formation energies, in the order in which the acceptors would pin it, are −3.24 eV for the Si vacancy (4−), −2.10 eV for the La vacancy (3−), −1.19 eV for interstitial O (2−), −3.37 eV for O on Si (6−), −0.58 eV for Si on O (3−, spin 1/2), −0.62 eV for O on La (5−), −0.40 eV for O on Si (5−, spin 1/2), −0.09 eV for Si on O (2−), 0.14 eV for Si on O (4−), 0.48 eV for the Si vacancy (3−, spin 1/2), 2.28 eV for O on La (4−, spin 1/2), 2.39 eV for O on Si (4−), 2.37 eV for the La vacancy (2−, spin 1/2), 3.87 eV for O on La (3−), 1.75 eV for Si on O (−, spin 1/2), 5.33 eV for La on O (3−), 5.43 eV for O on Si (3−, spin 1/2), 2.26 eV for interstitial O (−, spin 1/2), 5.90 eV for La on O (2−, spin 1/2), 7.33 eV for O on La (2−, spin 1/2), 9.06 eV for O on Si (2−), 6.72 eV for La on O (−), 11.21 eV for O on La (−) and 12.95 eV for O on Si (−, spin 1/2). Where a defect costs more at a greater charge, by these energies it never takes that charge with the Fermi level in the gap. Around the Si vacancy (4−), its 4 nearest O (at first 1.65 Å away) move by 0.4 to 0.7 Å outwards.", "HSE06 often falls short in a gap this wide. DD-RSH-CAM, a hybrid whose exact exchange follows the crystal's screening in r²SCAN, puts the band edges 7.1 eV apart, by our DFT code and without spin–orbit coupling. In oxides that is often 0.5 eV or more too wide. With its edges in place of HSE06's, the same defects would give a p-type limit of 2.16 eV. In our tests on four oxides and nitrides, published n-type limits lay within about 0.2 eV of DD-RSH-CAM's, and three p-type ones between the two hybrids'.", "O on La (3+), O on La (2+), O on Si (2+) and O on Si (+) are left out, since each doesn't hold that charge here, and takes electrons from the valence band or from distant atoms. Whether a defect holds a charge was tested only in PBEsol or r²SCAN, so a state that is left out might be held with the Fermi level between r²SCAN's band edge and HSE06's. One of the runs for each of La on O (5+), O on La (5−) and O on Si (4−) gave no usable energy, so a cheaper form may have been missed. A hole or an electron in a wide orbital that is made of a band's own states is taken to move with that band's edge from r²SCAN to HSE06. The formation energies above include that change, which is 1.32 eV for O on La (+) and 0.96 eV for Si on O (4−)."]}, "run_times": {"this_property": ["Our DFT code, r²SCAN single point (52 atoms, 12 k-points): 14 s on 4 vCPUs (AMD EPYC).", "Our DFT code, HSE06 single point with band energies (52 atoms, 8 k-points, bands at 2 k-points): 5.4 min on 32 vCPUs (AMD EPYC).", "Our DFT code, r²SCAN single point with band energies (52 atoms, 30 k-points, bands at 4 k-points): 11 s on 16 vCPUs (AMD EPYC).", "Our DFT code, r²SCAN DFPT Γ-point phonons, permittivity and Born charges with their ground state (52 atoms, 12 k-points, further k-points of its own for the field's response): 3.9 min on 16 vCPUs (Intel Xeon).", "pydefect, finite-size charge corrections, 178 runs: 2 to 23 s each on 4 vCPUs, summing to 11 min.", "Our DFT code, r²SCAN DFPT permittivity and Born charges with their ground state (52 atoms, 12 k-points, further k-points of its own for the field's response): 57 s on 16 vCPUs (AMD EPYC).", "Our DFT code, RPA@r²SCAN dielectric matrix at one q-point with its ground state (52 atoms, 2 k-points, 3,349 empty bands, 100 eV screening cutoff): 6.5 min on 16 vCPUs (Intel Xeon).", "Our DFT code, DD-RSH-CAM single point (52 atoms, 8 k-points): 4.5 min on 32 vCPUs (Intel Xeon).", "Our DFT code, DD-RSH-CAM's screened stand-in single point with band energies (52 atoms, 8 k-points, bands at 2 k-points): 8.8 min on 32 vCPUs (Intel Xeon).", "Its runs, timed or not, include those on the perfect crystal, and any on an element, but not those behind its hull of competing phases."]}}